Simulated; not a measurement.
{"formula": "Pt2Ge", "space_group": "I4/mmm", "property": "electron–phonon coupling and superconductivity", "method": {"name": "Harmonic phonons and their coupling to the electrons by linear response in PBEsol, with spin–orbit coupling, and then the isotropic Eliashberg equations, with an assumed μ* of 0.13, the conventional value (arXiv:cond-mat/9604124), which we take at the phonons' root mean square energy", "program": "dft", "known_error": "In our tests on 11 heavy superconductors it gave 0.4 to 3.4 times the measured transition temperatures, and typically 0.8 times."}, "notes": ["The mesh of phonons stands for a supercell 12 Å wide. The electrons' smearing of 0.4 eV, with which the phonons were calculated, can hide a weak charge-density wave. For the sums over the Fermi surface, the phonons and their coupling were interpolated onto a much denser mesh.", "The anisotropic transition temperature is from equations that let the gap vary over the Fermi surface, and follow the density of states away from the Fermi level.", "A transition temperature of zero means that none was found down to 0.1 K.", "It's in PBEsol since we don't run r²SCAN's linear response with spin–orbit coupling."], "caution": "Some of these results are doubtful; see the notes after them.", "values": {"electron_phonon_coupling_lambda": 0.29, "lambda_by_the_element_that_moves": {"Pt": 0.22, "Ge": 0.07}, "three_lowest_branches_share_of_lambda_percent": 73, "most_strongly_coupled_share_of_the_zone_that_gives_half_of_lambda_percent": 33, "superconducting_temperature_K": 0.0, "superconducting_temperature_at_other_mu_star_K": {"0.10": 0, "0.16": 0}, "superconducting_temperature_anisotropic_K": 0.11, "sommerfeld_coefficient_with_phonon_enhancement_mJ_per_K2_per_mol_of_formula_units": 2.5, "states_of_both_spins_at_fermi_level_per_eV_per_atom": 0.27, "plasma_energy_eV": 6.6, "root_mean_square_fermi_speed_1e6_m_per_s": 1.0, "coupling_weighted_logarithmic_mean_phonon_energy_meV": 8.6, "coupling_weighted_root_mean_square_phonon_energy_meV": 13, "lambda_times_mean_square_phonon_energy_meV2": 48, "phonon_energy_below_which_half_of_lambda_lies_meV": 7.9, "highest_phonon_energy_meV": 33}, "structure": {"cell": {"a": 3.971, "c": 6.32}, "sites": [["Pt", "4d", 0, 0.5, 0.25], ["Ge", "2a", 0, 0, 0]], "relaxed_in": "r²SCAN", "starting_structure": "a calculated one from the Alexandria database"}, "ground_state": {"method": "r²SCAN", "program": "dft", "energy_above_hull_meV_per_atom": 0, "magnetic_order": "none"}, "notes_on_the_results": {"notes": ["The values aren't for the structure given, but for the one to which it relaxes again in PBEsol without spin–orbit coupling, where its volume is 1.2% smaller.", "With an eighth of the points on the mesh for the Fermi surface, λ comes out 1% higher. The full mesh's density of states is within 3% of the converged one. The phonons' own mesh wasn't refined. The phonons were calculated directly at none of the wavevectors that would double the primitive cell, so an instability there could be missed."]}, "run_times": {"this_property": ["PBEsol single point (3 atoms, 200 k-points): 4 s on 4 vCPUs (Intel Xeon 6975P-C).", "PBEsol relaxation, 2 runs (3 atoms): 5 s (800 k-points, 5 steps) and 13 s (17×17×17 k-mesh, 4 steps) on 4 vCPUs (AMD EPYC 9R45).", "PBEsol+SOC DFPT electron–phonon coupling with its ground state, Boltzmann resistivity and Eliashberg equations (3 atoms, 9×9×9 k-mesh, 3×3×3 q-mesh, 24×24×24 fine k- and q-mesh): 22 min on 60 vCPUs (Intel Xeon).", "Together these used 22 vCPU-hours."]}}